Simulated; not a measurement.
{"title": "Solution and diffusion of O in amorphous Ti₄₂C₁₇N₄₁", "host": "amorphous Ti₄₂C₁₇N₄₁", "guest": "O", "method": "Plane-wave PAW DFT in VASP 6.6.1, as means over periodic cells of 100 to 120 atoms that learned potentials quenched. The learned potential PET-MAD-S 1.6 mapped the guest's sites and hops. r²SCAN chose among them, and relaxed the lowest site and the highest saddle. PBEsol and RPBE are single points on those structures, scaled to their own volumes of the host, and may themselves prefer others. The searches, relaxations and vibrations used 400 eV, the k-point (¼, ¼, ¼), Gaussian smearing of 0.15 eV and, for most elements, cheaper PAW files. The final single points used 500 eV, a shifted 2×2×2 mesh and smearing of 0.1 eV, extrapolated to none, with the files C_GW_new, N_GW_new, O_GW_new, Ti_sv. Atoms were moved without spin. r²SCAN's final run was repeated from starting moments for the glass alone, and for another structure if that or a rough test of its own gained over 0.01 eV. The lower counts, and the other methods have no spin. r²SCAN favours moments, so a few μB in a cell needn't mean that the real glass is magnetic. The potential's own forces on the glass alone were subtracted from it, and we added weak springs against the glass's rearrangements, which it puts too low. Sites and tops were ranked by DFT's single points, less the potential's estimate of their further relaxation, and it also chose the steps of DFT's relaxations. The highest saddle was converged on DFT's forces, has a negative curvature along its mode, and was relaxed to both sides. The energies of the other sites and tops are r²SCAN's single points at structures that the potential relaxed, and so are too high, and can lie over the converged saddle. The chain's neighbours and jumps are all the potential's, and its sample of places is spread evenly over the potential's ranking.", "lab_check": "This sort of case hasn't been checked against measurements. For H in metallic glasses, the same calculation mostly gave barriers that were too high, by 30 to 80%, and too low a D.", "known_errors": "Six cells with H, O or F were repeated in r²SCAN in four ways: on a 3×3×3 mesh, at 600 eV with more exact PAW files, relaxed on the final settings, and in a second program (our DFT code). The activation energy of diffusion moved by at most 0.08 eV or 6%, and the solution energy by at most 0.03 eV or 14% for H, and 0.11 eV or 3% for O and F. The search can err by more. A harder map, from another seed, changed neither energy in three cells with H. In six with O or F it left the solution energy alone, and changed the activation energy by −7 to +3%, or once by −13% through a fall of the glass's own. In three with Cl it moved the solution energy by −0.9 to +0.2 eV (up to 70%), and the activation energy by −8 to +39%. Relaxing four more sites in DFT gave a lower total energy in 2 of 12 cells with O or F, by 8 and 24% of the activation energy, perhaps through falls of the glass's own. No other guest had these tests. They came before a further search, with the guest in each host atom's place, which a cell names if it had it. Between the cells of one glass, the activation energy of diffusion has a standard deviation of about 15%. The solution energy's is 0.06 eV for H in alloys and 0.2 eV in nitrides and carbides (of a typical 0.4 eV), 0.2 to 0.3 eV for N, O and F (about 10%), 0.3 to 0.4 eV for B, C and Cl (35 to 50%), and 0.2, 0.45 and 0.7 eV for He, S and Ar (about 20%). Br's is 0.7 eV, as large as its typical value. A smaller difference between two hosts may be chance.", "the_host": {"cells": "3 periodic cells with no surface, chosen from four or five for a low energy and no strong Bragg peak, though so small a cell can be partly ordered or demixed. Learned potentials quenched them from the melt (NEP89, under 1 GPa, at about 100 K/ps; PET-MAD-S 1.6 at about 800 K/ps), with springs to keep hot anions from pairing. The learned PET-MAD-S 1.6 annealed each briefly and kept whichever of 380 or more local disturbances, swaps of unlike atoms among them, lowered it, and r²SCAN relaxed it to about zero stress, in our DFT code, which also gave its density and modulus. Such a glass can still settle further, and a deposited film can be more porous, less pure or crystalline.", "atoms_in_a_cell": {"C": 20, "N": 50, "Ti": 50}, "density_g_cm3": 4.28, "rough_bulk_modulus_GPa": 150.0}, "definitions": "The guest is one added, neutral atom in a cell of fixed size. No atom is taken out, so a slow reaction with the film could end lower. Its solution energy is that of the lowest site found, over the glass and one atom's share of triplet O₂ gas, in the same method. The activation energy of permeation is that of the highest saddle on the lowest chain of hops found that repeats without end, in whichever direction is easiest, from the same zero, and can be negative. That of diffusion is the difference of the two. Both are for a dilute guest that has found the lowest site, with no pores, surfaces or other guests, and none of the three includes vibrations. A chain restores the glass once in each period, so any easier way that leaves it changed, as by trading places with its atoms, is missed. Sites at which the potential shows that the glass has had a fall of its own aren't used. Where DFT still finds that the glass's moves at the site or the saddle lower it without the guest, that energy counts from the lower glass. The guest's own damage can hide such a fall, and none is taken out of the total energies of the chain and the other places. Vibrations are the guest's own, harmonic, with the host held, and at the saddle the two highest count. All three can be real there, since the unstable mode also moves the host. A zero-point term is to be added to its energy. D can be off by several orders of magnitude, and by most when cold. It's the chain's mean squared jump times the quantum harmonic rate from the lowest site over the highest saddle, with no tunnelling, no other sites filled and no other saddles. Its mean over the cells is geometric. A partial volume comes from the rise in pressure and the host's rough bulk modulus, and so does the estimated change at a relaxed volume, which isn't included in any value. Neighbours are at most 15% farther than the nearest atom, or 28% once each distance is divided by the sum of the two covalent radii. atoms_near gives the x, y and z from the guest, in Å, of the atoms within 3.4 Å. Charges are Bader's.", "means_over_the_cells": {"solution_energy_eV": {"r²SCAN": -4.14, "PBEsol": -3.9, "RPBE": -3.36}, "activation_energy_of_permeation_eV": {"r²SCAN": -0.73, "PBEsol": -0.61, "RPBE": -0.29}, "activation_energy_of_diffusion_eV": {"r²SCAN": 3.4, "PBEsol": 3.29, "RPBE": 3.07}, "zero-point_terms_eV": {"r²SCAN": {"solution_energy": 0.03, "activation_energy_of_permeation": 0.02, "activation_energy_of_diffusion": -0.01}}, "log10_of_D_in_m²_per_s": {"25 °C": {"r²SCAN": -64.2, "PBEsol": -62.2, "RPBE": -58.6, "spread": 5.6}, "100 °C": {"r²SCAN": -52.6, "PBEsol": -51.1, "RPBE": -48.1, "spread": 4.5}, "400 °C": {"r²SCAN": -32.2, "PBEsol": -31.3, "RPBE": -29.7, "spread": 2.5}}, "log10_of_the_ideal_gas's_pressure_in_bar_that_half_fills_the_lowest_site": {"25 °C": {"r²SCAN": -130.0, "PBEsol": -121.9, "RPBE": -103.9, "spread": 26.1}, "100 °C": {"r²SCAN": -102.0, "PBEsol": -95.5, "RPBE": -81.1, "spread": 20.9}, "400 °C": {"r²SCAN": -52.4, "PBEsol": -48.9, "RPBE": -40.9, "spread": 11.6}}}, "methods_agree_on_the_sign_of": {"solution_energy": true, "activation_energy_of_permeation": true}, "methods'_spread_as_a_%_of_the_activation_energy_of_diffusion": 10, "by_cell": {"cell 1": {"search": "On the potential, 220 starts, 100 shakes of the lower sites and 710 rough paths gave sites at 151 places over 1 Å apart, and 81 saddles. No saddles were found to join 28 of the paths that were refined, which count by their highest points. In its further search for the lowest site, 1758 starts had the guest in a host atom's place, and that atom in a hole beside it.", "solution_energy_eV": {"r²SCAN": -4.48, "PBEsol": -4.42, "RPBE": -3.64}, "activation_energy_of_permeation_eV": {"r²SCAN": -0.63, "PBEsol": -0.43, "RPBE": -0.07}, "activation_energy_of_diffusion_eV": {"r²SCAN": 3.85, "PBEsol": 3.99, "RPBE": 3.56}, "r²SCAN": {"lowest_site": {"neighbours_Å": "Ti 1.98, Ti 2.10, Ti 2.13, Ti 2.14", "charge_e": -1.3, "cell's_moment_μB": {"with_the_guest": 0.0, "glass_alone": 0.0}, "wavenumbers_per_cm": "372, 394, 475", "partial_volume_Å³": -0.3, "estimated_change_at_a_relaxed_volume_eV": 0.0, "host's_largest_move_Å": "N 1.95", "without_the_guest": "the glass relaxes to another state, at +0.97 eV on the searches' settings", "atoms_near": "Ti 0.85 -0.46 1.73; Ti 1.85 0.50 -0.86; Ti -1.63 0.93 -0.99; Ti -0.93 -1.92 -0.12; N 1.18 -1.66 -1.55; C -1.87 0.55 1.91; N 2.44 0.96 1.07; N 0.17 -2.33 1.62; C -0.97 0.08 2.73; C -2.12 -1.04 -1.74; N -0.65 0.87 -2.79; N 1.51 2.29 -1.34; C -2.66 1.11 1.00; N 0.23 2.58 1.62; Ti -0.01 -1.02 -2.97; N -1.11 2.97 -0.98; C 2.11 -2.45 -0.97"}, "highest_saddle": {"neighbours_Å": "Ti 1.85, Ti 2.02, Ti 2.12", "charge_e": -1.16, "cell's_moment_μB": {"with_the_guest": 0.0, "glass_alone": 0.0}, "wavenumbers_per_cm": "196, 482, 677", "partial_volume_Å³": 4.5, "estimated_change_at_a_relaxed_volume_eV": 0.0, "host's_largest_move_Å": "Ti 0.59", "without_the_guest": "the glass relaxes back", "atoms_near": "Ti -1.48 -1.07 -0.26; Ti 1.28 0.41 1.50; Ti -0.42 1.72 -1.16; N 0.57 2.13 0.66; N -1.21 -0.06 -1.97; N 0.98 -1.60 1.35; N 1.38 0.97 -2.06; N -2.23 -0.67 1.43; Ti 2.04 -1.76 -0.49; Ti -1.24 2.03 1.71; Ti -0.64 -1.32 2.72; N -0.01 0.60 3.05; C 3.08 0.38 0.27; Ti 2.30 2.19 -0.60; Ti 0.43 -0.39 -3.21; N -1.32 -2.99 0.01; N 0.87 -2.02 -2.48; N -2.34 2.41 0.13"}, "total_energies_over_the_lowest_site's_on_the_searches'_settings_eV": {"an_even_sample_of_the_places": [["1 C, 2 Ti", 1.35], ["4 Ti", 2.11], ["1 C, 2 Ti", 3.09], ["1 C, 2 Ti", 3.54], ["1 C, 2 Ti", 4.06], ["1 N, 3 Ti", 4.24], ["1 N, 4 Ti", 4.53], ["1 N, 2 Ti", 4.99], ["1 N, 3 Ti", 5.39], ["1 N, 4 Ti", 5.74]], "one_period_of_the_chain": [{"from": "1 N, 4 Ti", "site_eV": 3.47, "jump_Å": 2.7, "through": "3 Ti", "converged_saddle_eV": 3.79}, {"from": "3 Ti", "site_eV": 2.37, "jump_Å": 0.4, "through": "3 Ti", "top_eV": 2.45}, {"from": "4 Ti", "site_eV": 2.41, "jump_Å": 1.3, "through": "3 Ti", "top_eV": 2.47}, {"from": "1 N, 4 Ti", "site_eV": 2.5, "jump_Å": 2.5, "through": "1 N, 5 Ti", "top_eV": 2.54}, {"from": "4 Ti", "site_eV": 1.25, "jump_Å": 0.3, "saddle": "none on the potential"}, {"from": "4 Ti", "site_eV": 1.67, "jump_Å": 1.9, "through": "4 Ti", "top_eV": 2.21}, {"from": "4 Ti", "site_eV": 2.28, "jump_Å": 0.0, "saddle": "none on the potential"}, {"from": "4 Ti", "site_eV": 2.39, "jump_Å": 1.9, "through": "3 Ti", "top_eV": 3.21}, {"from": "3 Ti", "site_eV": 2.35, "jump_Å": 0.9, "through": "1 C, 3 Ti", "top_eV": 3.24}, {"from": "1 C, 3 Ti", "site_eV": 3.01, "jump_Å": 0.2, "through": "1 C, 2 Ti", "top_eV": 3.59}, {"from": "1 C, 2 Ti", "site_eV": 3.47, "jump_Å": 1.4, "saddle": "none on the potential"}, {"from": "1 C, 3 Ti", "site_eV": 3.92, "jump_Å": 0.5, "through": "1 C, 3 Ti", "top_eV": 4.0}, {"from": "1 C, 3 Ti", "site_eV": 3.7, "jump_Å": 0.3, "through": "1 C, 3 Ti", "top_eV": 3.9}, {"from": "1 C, 3 Ti", "site_eV": 3.13, "jump_Å": 1.1, "through": "1 C, 3 Ti", "top_eV": 3.35}, {"from": "3 Ti", "site_eV": 1.74, "jump_Å": 1.4, "through": "2 Ti", "top_eV": 2.8}, {"from": "3 Ti", "site_eV": 2.39, "jump_Å": 0.2, "through": "3 Ti", "top_eV": 2.48}, {"from": "3 Ti", "site_eV": 2.39, "jump_Å": 2.3, "through": "2 Ti", "top_eV": 3.43}, {"from": "4 Ti", "site_eV": 2.43, "jump_Å": 0.0, "through": "4 Ti", "top_eV": 2.46}, {"from": "4 Ti", "site_eV": 2.25, "jump_Å": 0.1, "through": "4 Ti", "top_eV": 2.76}, {"from": "4 Ti", "site_eV": 2.0, "jump_Å": 3.1, "through": "2 Ti", "rough_path's_top_eV": 4.01}]}}}, "cell 2": {"search": "On the potential, 220 starts, 100 shakes of the lower sites and 255 rough paths gave sites at 141 places over 1 Å apart, and 15 saddles. No saddles were found to join 6 of the paths that were refined, which count by their highest points. In its further search for the lowest site, 1773 starts had the guest in a host atom's place, and that atom in a hole beside it.", "solution_energy_eV": {"r²SCAN": -4.02, "RPBE": -3.35}, "activation_energy_of_permeation_eV": {"r²SCAN": -1.0, "PBEsol": -0.83, "RPBE": -0.6}, "activation_energy_of_diffusion_eV": {"r²SCAN": 3.02, "RPBE": 2.75}, "r²SCAN": {"lowest_site": {"neighbours_Å": "Ti 1.75, Ti 1.94", "charge_e": -1.08, "cell's_moment_μB": {"with_the_guest": 0.0, "glass_alone": 0.0}, "wavenumbers_per_cm": "165, 480, 678", "partial_volume_Å³": 4.6, "estimated_change_at_a_relaxed_volume_eV": -0.01, "host's_largest_move_Å": "N 0.91", "without_the_guest": "the glass relaxes back", "atoms_near": "Ti 1.25 -1.23 0.04; Ti 0.21 0.56 -1.84; N -1.55 0.03 2.03; N 2.14 0.09 -1.48; N -1.53 1.45 -1.75; N -0.61 -1.11 -2.69; C -2.57 0.71 1.42; N 0.50 -2.93 -0.52; N 1.06 -1.99 2.05; Ti -2.24 2.13 -0.12; N -2.80 -1.38 -0.97; Ti -0.43 -1.15 3.12; C 3.18 -0.82 0.77"}, "highest_saddle": {"neighbours_Å": "Ti 1.80, Ti 2.22", "charge_e": -1.12, "cell's_moment_μB": {"with_the_guest": 0.0, "glass_alone": 0.0}, "wavenumbers_per_cm": "81, 385, 635", "partial_volume_Å³": 11.0, "estimated_change_at_a_relaxed_volume_eV": -0.05, "host's_largest_move_Å": "N 0.80", "without_the_guest": "the glass relaxes back"}, "total_energies_over_the_lowest_site's_on_the_searches'_settings_eV": {"an_even_sample_of_the_places": [["3 Ti", 1.61], ["1 C, 3 Ti", 2.01], ["3 Ti", 2.66], ["1 C, 4 Ti", 2.96], ["1 C, 3 Ti", 3.8], ["1 N, 2 Ti", 3.9], ["1 N, 4 Ti", 4.23], ["1 N, 3 Ti", 4.56], ["1 N, 4 Ti", 5.01], ["1 N, 2 Ti", 5.33]], "one_period_of_the_chain": [{"from": "2 Ti", "site_eV": 2.19, "jump_Å": 3.1, "through": "2 Ti", "converged_saddle_eV": 3.1}, {"from": "2 Ti", "site_eV": 0.96, "jump_Å": 1.0, "through": "2 Ti", "top_eV": 1.32}, {"from": "3 Ti", "site_eV": 1.31, "jump_Å": 3.3, "through": "3 Ti", "rough_path's_top_eV": 2.13}, {"from": "4 Ti", "site_eV": 1.14, "jump_Å": 1.1, "through": "1 C, 4 Ti", "top_eV": 3.26}, {"from": "4 Ti", "site_eV": 2.39, "jump_Å": 0.1, "through": "4 Ti", "top_eV": 2.5}, {"from": "4 Ti", "site_eV": 2.56, "jump_Å": 1.0, "through": "3 Ti", "top_eV": 2.58}, {"from": "4 Ti", "site_eV": 2.38, "jump_Å": 2.6, "through": "2 Ti", "rough_path's_top_eV": 2.81}, {"from": "1 C, 3 Ti", "site_eV": 2.01, "jump_Å": 0.4, "through": "1 C, 2 Ti", "top_eV": 2.09}, {"from": "1 C, 2 Ti", "site_eV": 2.1, "jump_Å": 2.2, "through": "1 C, 2 Ti", "rough_path's_top_eV": 2.79}, {"from": "1 C, 2 Ti", "site_eV": 2.15, "jump_Å": 1.1, "through": "1 C, 3 Ti", "top_eV": 2.76}, {"from": "1 C, 3 Ti", "site_eV": 2.64, "jump_Å": 3.0, "through": "1 C, 3 Ti", "rough_path's_top_eV": 2.9}, {"from": "4 Ti", "site_eV": 0.64, "jump_Å": 0.4, "through": "4 Ti", "top_eV": 0.63}, {"from": "3 Ti", "site_eV": 0.65, "jump_Å": 2.9, "through": "2 Ti", "top_eV": 3.04}, {"from": "3 Ti", "site_eV": 3.11, "jump_Å": 0.7, "through": "3 Ti", "converged_saddle_eV": 3.06}, {"from": "3 Ti", "site_eV": 2.89, "jump_Å": 2.1, "through": "1 Ti", "converged_saddle_eV": 3.03}]}}}, "cell 3": {"search": "On the potential, 220 starts, 100 shakes of the lower sites and 746 rough paths gave sites at 147 places over 1 Å apart, and 97 saddles. No saddles were found to join 37 of the paths that were refined, which count by their highest points. In its further search for the lowest site, 1813 starts had the guest in a host atom's place, and that atom in a hole beside it.", "solution_energy_eV": {"r²SCAN": -3.91, "PBEsol": -3.55, "RPBE": -3.1}, "activation_energy_of_permeation_eV": {"r²SCAN": -0.57, "PBEsol": -0.57, "RPBE": -0.21}, "activation_energy_of_diffusion_eV": {"r²SCAN": 3.34, "PBEsol": 2.98}, "r²SCAN": {"lowest_site": {"neighbours_Å": "Ti 1.87, Ti 1.99, Ti 2.01, Ti 2.25", "charge_e": -1.24, "cell's_moment_μB": {"with_the_guest": 0.0, "glass_alone": 0.0}, "wavenumbers_per_cm": "331, 464, 665", "partial_volume_Å³": 5.8, "estimated_change_at_a_relaxed_volume_eV": -0.01, "host's_largest_move_Å": "Ti 0.25", "without_the_guest": "the glass relaxes back", "atoms_near": "Ti 0.19 -1.68 0.79; Ti 1.02 0.99 -1.39; Ti -1.75 -0.20 -0.96; Ti 1.45 1.01 1.40; N 0.28 2.41 0.39; N -1.07 -2.16 -0.74; N -2.29 1.26 0.27; C 2.67 0.24 -0.51; N -0.98 1.26 -2.26; N -1.42 -1.32 2.10; N 1.50 -1.23 2.12; N 0.03 1.18 2.86; N 1.19 -0.42 -2.86; Ti -1.18 2.25 1.83; N 1.70 -2.65 -0.36; Ti -1.32 2.82 -0.95; Ti 2.42 -1.56 -1.81"}, "highest_saddle": {"neighbours_Å": "Ti 1.88, Ti 2.00, Ti 2.01", "charge_e": -1.16, "cell's_moment_μB": {"with_the_guest": 0.0, "glass_alone": 0.0}, "wavenumbers_per_cm": "241, 515, 620", "partial_volume_Å³": 13.1, "estimated_change_at_a_relaxed_volume_eV": -0.06, "host's_largest_move_Å": "C 0.95", "without_the_guest": "the glass relaxes back", "atoms_near": "Ti 1.10 0.97 -1.17; Ti 1.17 -0.25 1.60; Ti -1.74 -1.00 0.00; C 0.35 -2.19 -0.17; N -0.21 1.33 1.82; C -1.40 0.20 -1.92; N -0.26 -2.24 0.92; N 0.35 2.51 -0.46; N -0.21 0.25 -2.56; N 2.51 0.87 0.47; Ti -1.56 2.25 0.32; C -0.50 0.41 2.79; Ti -0.32 -1.83 -2.23; Ti 1.41 2.44 1.41; N -2.50 -1.21 1.89"}, "total_energies_over_the_lowest_site's_on_the_searches'_settings_eV": {"an_even_sample_of_the_places": [["3 Ti", 0.9], ["5 Ti", 1.42], ["4 Ti", 2.43], ["4 Ti", 2.79], ["1 C, 2 Ti", 3.09], ["1 N, 3 Ti", 4.06], ["1 C, 3 Ti", 3.92], ["1 N, 3 Ti", 4.27], ["1 N, 3 Ti", 4.73], ["1 N, 3 Ti", 5.2]], "one_period_of_the_chain": [{"from": "1 C, 4 Ti", "site_eV": 2.06, "jump_Å": 3.3, "through": "3 Ti", "converged_saddle_eV": 3.37}, {"from": "1 C, 3 Ti", "site_eV": 2.03, "jump_Å": 0.5, "through": "1 C, 3 Ti", "top_eV": 2.38}, {"from": "4 Ti", "site_eV": 2.43, "jump_Å": 0.6, "through": "1 N, 4 Ti", "top_eV": 2.44}, {"from": "4 Ti", "site_eV": 2.2, "jump_Å": 1.7, "through": "1 C, 2 Ti", "rough_path's_top_eV": 2.79}, {"from": "1 C, 3 Ti", "site_eV": 2.18, "jump_Å": 2.0, "through": "1 C, 3 Ti", "top_eV": 2.99}, {"from": "1 N, 4 Ti", "site_eV": 2.55, "jump_Å": 0.6, "through": "3 Ti", "top_eV": 2.8}, {"from": "1 N, 4 Ti", "site_eV": 2.79, "jump_Å": 2.2, "through": "3 Ti", "top_eV": 2.86}, {"from": "4 Ti", "site_eV": 1.29, "jump_Å": 2.8, "through": "3 Ti", "top_eV": 2.72}, {"from": "4 Ti", "site_eV": 2.55, "jump_Å": 1.1, "through": "1 C, 5 Ti", "rough_path's_top_eV": 2.77}, {"from": "1 C, 3 Ti", "site_eV": 1.89, "jump_Å": 0.9, "through": "1 C, 2 Ti", "top_eV": 2.44}, {"from": "1 C, 1 Ti", "site_eV": 2.09, "jump_Å": 1.0, "through": "1 C, 1 Ti", "top_eV": 2.09}, {"from": "1 C, 2 Ti", "site_eV": 1.97, "jump_Å": 2.1, "through": "1 C, 3 Ti", "rough_path's_top_eV": 3.53}, {"from": "4 Ti", "site_eV": 2.64, "jump_Å": 0.0, "through": "4 Ti", "top_eV": 2.59}, {"from": "4 Ti", "site_eV": 2.53, "jump_Å": 1.6, "through": "5 Ti", "top_eV": 2.87}, {"from": "4 Ti", "site_eV": 0.72, "jump_Å": 0.1, "through": "4 Ti", "top_eV": 1.64}, {"from": "4 Ti", "site_eV": 1.05, "jump_Å": 0.1, "through": "1 C, 4 Ti", "top_eV": 2.15}]}}}}, "doubts": ["Some of these results are doubtful; see the notes after them."], "notes_on_the_results": {"doubts": ["In cell 1, at the lowest site one of the host's N atoms has moved 1.9 Å, to another place. The search can miss lower sites of that sort, and the way to this one wasn't calculated.", "In cell 2, the guest at another site set off a fall of the glass's own, of 0.64 eV in r²SCAN on the searches' settings, so this cell isn't fully settled. Counted from that lower glass, the site was less deep. That glass's own saddles weren't calculated, so the activation energies are unsure by about as much as the fall."]}, "run_times": ["r²SCAN relaxation of the glass alone, in VASP, 3 runs (120 atoms): 611 to 704 s each on 16 vCPUs (AMD EPYC).", "a map of the guest's sites and hops on the learned potential PET-MAD-S 1.6, 3 runs (121 atoms): 2,204 to 10,266 s each on 32 vCPUs (AMD EPYC, Intel Xeon).", "r²SCAN single points, relaxations and vibrations at the guest's sites, in VASP, 6 runs (121 atoms): 1,130 to 4,063 s each on 32 vCPUs (AMD EPYC, Intel Xeon).", "final r²SCAN single point without spin, in VASP, 11 runs (120 to 121 atoms): 821 to 1,534 s each on 32 vCPUs (AMD EPYC, Intel Xeon).", "final r²SCAN single point with spin, in VASP, 3 runs (120 atoms): 2,010 to 3,174 s each on 32 vCPUs (AMD EPYC).", "r²SCAN single points with and without spin, in VASP, 8 runs (120 to 121 atoms): 518 to 1,051 s each on 16 vCPUs (AMD EPYC, Intel Xeon).", "final PBEsol single point without spin, in VASP, 11 runs (120 to 121 atoms): 303 to 481 s each on 32 vCPUs (AMD EPYC, Intel Xeon).", "final RPBE single point without spin, in VASP, 11 runs (120 to 121 atoms): 320 to 691 s each on 32 vCPUs (AMD EPYC, Intel Xeon).", "r²SCAN relaxation of the glass with its guest taken out, in VASP, 12 runs (120 atoms): 826 to 3,444 s each on 16 vCPUs (AMD EPYC, Intel Xeon).", "r²SCAN single points, saddles and vibrations along the guest's chains of hops, in VASP, 3 runs (121 atoms): 11,278 to 31,995 s each on 32 vCPUs (AMD EPYC, Intel Xeon).", "the guest in the host's atoms' places, on the learned potential PET-MAD-S 1.6, 3 runs (121 atoms): 2,281 to 3,236 s each on 32 vCPUs (AMD EPYC, Intel Xeon).", "r²SCAN single points of the guest's gas or crystal, in VASP (2 atoms): 526 s on 16 vCPUs (AMD EPYC).", "PBEsol single points of the guest's gas or crystal, in VASP (2 atoms): 488 s on 16 vCPUs (AMD EPYC).", "RPBE single points of the guest's gas or crystal, in VASP (2 atoms): 416 s on 16 vCPUs (AMD EPYC)."]}